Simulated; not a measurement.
{"formula": "Ba2MnPd3Sb4", "space_group": "P-4m2", "property": "altermagnetism and spin splitting", "method": {"name": "r²SCAN+rVV10", "program": "dft", "known_error": "Its classing of a given order agreed with a second analysis for all 137 antiferromagnets in our tests, so it is as sure as the calculated order and structure."}, "notes": ["These values belong to the calculated collinear order, which may well not be the real one, and another order would have others.", "The values leave out spin–orbit coupling.", "The remaining notes are on the crystal's structure and ground state.", "r²SCAN+rVV10 can give a metal moments that are too large, or that the real one lacks, and can choose the wrong order."], "caution": "The crystal's structure or ground state is in some doubt; see the notes after the results.", "values": {"is_altermagnet": false, "largest_spin_moment_within_a_sphere_μB": 4.13}, "structure": {"cell": {"a": 4.713, "c": 11.041}, "sites": [["Ba", "2g", 0, 0.5, 0.2501], ["Mn", "1a", 0, 0, 0], ["Pd", "1b", 0.5, 0.5, 0], ["Pd", "2g", 0, 0.5, 0.6214], ["Sb", "1c", 0.5, 0.5, 0.5], ["Sb", "1d", 0, 0, 0.5], ["Sb", "2g", 0, 0.5, 0.8694]], "relaxed_in": "r²SCAN+rVV10", "starting_structure": "a calculated one from the Alexandria database"}, "ground_state": {"method": "r²SCAN+rVV10", "program": "dft", "energy_above_hull_meV_per_atom": 0, "magnetic_order": "antiferromagnetic", "kind_of_order_is_decided_in_this_method": false}, "notes_on_the_results": {"notes": ["In the calculated order, spins are parallel out to 10.54 Å, and opposed in all of the Mn–Mn pairs at 11.04 Å and in all at 12.01 Å. The real crystal's pattern can be another.", "It isn't an altermagnet, since a translation takes one spin's atoms to the other's, which makes the two spins' bands the same at every k-point. None of the orders that were searched is one.", "The remaining notes are on the crystal's structure and ground state.", "The magnetic order is undecided, since the lowest states are too close to rank with confidence."]}}